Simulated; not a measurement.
{"material": "ZrNi₂Ga on 4H-SiC(0001)", "family": "contacts to silicon carbide", "design": {"semiconductor": "4H-SiC", "face": "(0001)", "contact": "ZrNi2Ga"}, "name": "ZrNi₂Ga on 4H-SiC(0001)", "semiconductor": "4H-SiC", "semiconductor_face": "(0001)", "contact": "ZrNi2Ga", "contact_structure": "relaxed from COD 1522464", "contact_space_group": "Fm-3m", "spin": "none, so any magnetic order is left out", "terminating_element": null, "segregated_element": null, "method": "Periodic cells of alternating semiconductor and contact, each with two interfaces and its own orientation of the contact, which takes the strain. The learned potential PET-MAD chose each cell's endings and arrangement. Our DFT code then relaxed all but the semiconductor's middle in r²SCAN (PAW, 480 eV). A barrier joins r²SCAN's Fermi level to the bulk's HSE06 band edges through the electrostatic potential in that middle, with spin–orbit coupling in the valence edge. It is the named face's, and the interface energy is the mean of that face's and the opposite one's. The interface energy is against the bulk semiconductor and the strained contact, whose strain energy is the learned potential's, at the chemical potentials given, which are in the middle of any range that is left free, and against the pure element for any added atoms. That with no reservoir has each cell at the potentials that favour it least, of those that the two crystals allow. A relaxation has settled once its forces are under 0.12 eV/Å and the next step promises under 0.03 eV, or once they are under 0.35 eV/Å and two steps have gained under 0.03 eV.", "check_against_measurements": {"summary": "This method failed its comparison with measurements on such contacts. Against 8 published barriers of cleanly laid or reacted contacts on bare 6H-SiC, it was 0.39 eV off (root mean square), and 0.18 eV too high on average. Seven more, on oxygen-covered 3C-SiC, were 0.71 eV too low. Over all 15, the difference between two contacts was 0.51 eV off, which is worse than the 0.41 eV of predicting none, and had the right sign in only 12 of 23 pairs that differ by 0.2 eV or more. Most compounds, and interface energies, are unchecked. The calculated gaps are 0.11 to 0.14 eV under the measured ones in Hara's thesis (Kyoto University). So these values are this method's, and aren't known to be a real contact's.", "properties": {}}, "notes": ["with one cell, the barrier is that of the arrangement found, and another search could give a different one", "on this polar face the barrier is rough, as the potential's slope in the semiconductor's middle is followed in a straight line to the face", "every interface is clean and at 0 K; the search lets the outer 3 to 4 Å of each crystal mix, which for a reactive metal can take up most or all of the contact, as that may be only 11 Å thick", "the search is short and can miss the lowest arrangement, and the barriers have no image lowering or band bending", "the k-mesh is shifted to leave out the zone's centre, so states at a band's very edge aren't sampled; a negative barrier means that the Fermi level lies in the band, and its size is rough", "VASP supplied the band edges' small steps from the k-mesh to the true extrema, and the spin–orbit shift", "the search could add or remove outer atoms, so the element that meets the contact needn't be the one that usually ends this face"], "electron_barrier_eV": 1.08, "hole_barrier_eV": 2.05, "hse06_band_gap_eV": 3.14, "interface_energy_J_per_m2": 1.44, "interface_energy_with_no_reservoir_J_per_m2": 2.24, "values_are": "means over the cells", "cells_without_a_result": 0, "barrier_standard_error_eV": 0.27, "barrier_standard_error_is": "from the 0.27 eV by which such a contact's cells usually scatter", "chemical_potentials_against_the_elements_eV": {"Si": -0.36, "C": -0.36, "Zr": -0.72, "Ni": -0.36, "Ga": -0.72}, "cells": [{"contact_face": "(111)", "contact_strains_percent": [-5.1, -5.1], "area_angstrom2": 57.4, "formula": "C56Ga12Ni28Si64Zr12", "electron_barrier_eV": 1.08, "hole_barrier_eV": 2.05, "interface_energy_J_per_m2": 1.44, "rough_electron_barrier_at_the_opposite_face_eV": 1.14, "k_mesh": [4, 4, 1], "largest_force_eV_per_angstrom": 0.041, "relaxation_settled": true, "thickest_mixed_layer_angstrom": 0.5, "contact_atoms": 52, "contact_atoms_over_3.6_angstrom_from_the_semiconductors": 31, "structure_from_the_learned_potential": {"lattice_angstrom": [[-1.538, 7.991, 0.0], [-6.152, -5.327, 0.0], [2.364, 3.463, 34.998]], "species": ["Ga", "Ga", "Ga", "Ga", "Ni", "Ni", "Ni", "Ni", "Zr", "Zr", "Zr", "Zr", "Ni", "Ni", "Ni", "Ni", "Ni", "Si", "Si", "Si", "Si", "Si", "Si", "Si", "C", "C", "C", "C", "C", "C", "C", "Si", "Si", "Si", "Si", "Si", "Si", "Si", "C", "C", "C", "C", "C", "C", "C", "Si", "Si", "Si", "Si", "Si", "Si", "Si", "C", "C", "C", "C", "C", "C", "C", "Si", "Si", "Si", "Si", "Si", "Si", "Si", "C", "C", "C", "C", "C", "C", "C", "Si", "Si", "Si", "Si", "Si", "Si", "Si", "C", "C", "C", "C", "C", "C", "C", "Si", "Si", "Si", "Si", "Si", "Si", "Si", "C", "C", "C", "C", "C", "C", "C", "Si", "Si", "Si", "Si", "Si", "Si", "Si", "C", "C", "C", "C", "C", "C", "C", "Si", "Si", "Si", "Si", "Si", "Si", "Si", "C", "C", "C", "C", "C", "C", "C", "Si", "Si", "Si", "Si", "Si", "Si", "Si", "Ni", "Ni", "Ni", "Ni", "Si", "Ni", "Ni", "Ni", "Ga", "Ga", "Ga", "Ga", "Zr", "Zr", "Zr", "Zr", "Ni", "Ni", "Ni", "Ni", "Ga", "Ga", "Ga", "Ga", "Ni", "Ni", "Ni", "Ni", "Zr", "Zr", "Zr", "Zr", "Ni", "Ni", "Ni", "Ni"], "cartesian_positions_angstrom": [[-3.143, -0.373, -14.559], [-3.844, 3.613, -14.243], [-6.196, -2.988, -14.436], [-6.939, 0.923, -14.286], [-0.85, 0.029, -13.673], [-4.616, 1.46, -13.678], [-3.886, -2.625, -13.644], [-1.531, 4.068, -13.481], [-5.243, -0.731, -12.577], [-2.284, 1.726, -12.457], [-6.346, 3.189, -12.257], [-3.308, 5.677, -12.086], [-4.316, -2.561, -11.011], [-0.731, 3.199, -11.004], [-4.676, 1.523, -11.001], [-7.014, 0.424, -10.933], [-2.968, -0.266, -10.869], [-4.495, 4.058, -9.843], [-1.074, -0.729, -9.834], [-4.972, -0.679, -9.843], [-5.96, -3.704, -9.744], [-2.835, 1.832, -9.746], [-2.03, 4.376, -9.682], [-6.288, 1.996, -9.602], [-4.671, -0.853, -7.942], [-1.489, -0.888, -7.93], [-4.62, 4.38, -7.906], [-6.124, -3.544, -7.857], [-3.03, 1.769, -7.854], [-1.603, 4.436, -7.836], [-6.159, 1.79, -7.77], [-3.082, -1.78, -7.383], [-6.18, -1.764, -7.266], [-4.598, 0.892, -7.248], [-1.505, 0.874, -7.237], [-1.55, 6.203, -7.205], [-6.145, 3.568, -7.189], [-3.097, 3.533, -7.188], [-1.53, 0.883, -5.351], [-3.083, 3.544, -5.32], [-6.157, -1.772, -5.366], [-1.541, 6.211, -5.33], [-3.077, -1.775, -5.427], [-4.606, 0.886, -5.357], [-6.149, 3.559, -5.321], [-6.152, -3.547, -4.716], [-1.539, 4.436, -4.713], [-4.609, -0.894, -4.742], [-6.148, 1.774, -4.716], [-1.546, -0.893, -4.732], [-3.073, 1.767, -4.714], [-4.614, 4.452, -4.722], [-6.152, -3.552, -2.836], [-1.538, 4.44, -2.836], [-4.614, -0.888, -2.836], [-6.152, 1.776, -2.836], [-1.538, -0.888, -2.836], [-3.076, 1.776, -2.836], [-4.614, 4.44, -2.836], [-4.614, -2.664, -2.205], [-6.152, 0.0, -2.205], [-3.076, 0.0, -2.205], [-4.614, 2.664, -2.205], [0.0, 0.0, -2.205], [-1.538, 2.664, -2.205], [-3.076, 5.327, -2.205], [-4.614, -2.664, -0.312], [-6.152, 0.0, -0.312], [-3.076, 0.0, -0.312], [-4.614, 2.664, -0.312], [0.0, 0.0, -0.312], [-1.538, 2.664, -0.312], [-3.076, 5.327, -0.312], [-6.152, -3.552, 0.312], [-1.538, 4.44, 0.312], [-4.614, -0.888, 0.312], [-6.152, 1.776, 0.312], [-1.538, -0.888, 0.312], [-3.076, 1.776, 0.312], [-4.614, 4.44, 0.312], [-6.152, -3.552, 2.199], [-1.538, 4.44, 2.199], [-4.614, -0.888, 2.199], [-6.152, 1.776, 2.199], [-1.538, -0.888, 2.199], [-3.076, 1.776, 2.199], [-4.614, 4.44, 2.199], [-1.538, 0.888, 2.83], [-3.076, 3.552, 2.83], [-6.152, -1.776, 2.83], [-1.538, 6.215, 2.83], [-3.076, -1.776, 2.83], [-4.614, 0.888, 2.83], [-6.152, 3.552, 2.83], [-1.537, 0.889, 4.728], [-3.075, 3.549, 4.726], [-6.146, -1.778, 4.731], [-1.543, 6.214, 4.731], [-3.072, -1.772, 4.726], [-4.612, 0.896, 4.731], [-6.155, 3.554, 4.726], [-6.155, -3.555, 5.356], [-1.535, 4.431, 5.343], [-4.606, -0.88, 5.343], [-6.161, 1.78, 5.342], [-1.54, -0.88, 5.356], [-3.069, 1.776, 5.356], [-4.613, 4.441, 5.338], [-4.613, 4.442, 7.226], [-4.601, -0.871, 7.234], [-6.17, 1.78, 7.233], [-1.53, 4.423, 7.234], [-3.061, 1.777, 7.261], [-6.158, -3.562, 7.26], [-1.544, -0.874, 7.261], [-6.151, 0.001, 7.826], [-4.624, -2.65, 7.837], [-3.06, 5.333, 7.835], [-4.617, 2.651, 7.833], [-1.548, 7.985, 7.914], [-1.523, 2.66, 7.914], [-3.078, 0.016, 7.915], [-4.62, -2.638, 9.712], [-3.054, 5.322, 9.711], [-6.153, 0.001, 9.702], [-4.632, 2.651, 9.708], [-1.561, 7.977, 9.86], [-1.514, 2.655, 9.865], [-3.084, 0.027, 9.866], [-4.615, 4.442, 10.172], [-1.527, 4.476, 10.373], [-4.654, -0.894, 10.381], [-6.125, 1.748, 10.364], [-6.052, -3.572, 10.517], [-3.107, 1.874, 10.512], [-1.61, -0.962, 10.512], [-6.159, 0.009, 11.979], [-0.946, 3.023, 12.082], [-1.517, 7.352, 12.051], [-3.68, 0.339, 12.092], [-4.619, 4.468, 12.384], [-2.218, -1.428, 12.869], [-5.321, -3.848, 12.904], [-3.208, 2.669, 12.86], [-1.547, 0.908, 13.165], [-4.676, -1.61, 13.245], [-5.454, 2.096, 13.167], [-2.15, 4.873, 13.198], [-1.571, 7.14, 14.768], [-0.791, 3.059, 14.848], [-3.791, 0.531, 14.859], [-4.573, 4.392, 14.92], [-4.617, -1.738, 16.03], [-1.538, 0.904, 16.06], [-5.377, 2.194, 16.06], [-2.258, 4.871, 16.025], [-5.377, -3.964, 16.75], [-2.323, -1.318, 16.74], [-6.116, -0.022, 16.818], [-3.05, 2.647, 16.933], [-1.522, 7.099, 17.286], [-4.588, 4.423, 17.447], [-0.763, 3.116, 17.56], [-3.844, 0.456, 17.585], [-2.325, 5.03, 18.689], [-5.514, 2.281, 18.744], [-1.404, 0.75, 18.73], [-4.527, -1.865, 18.74], [-5.356, -4.023, 20.296], [-2.306, -1.35, 20.18], [-6.112, -0.017, 19.918], [-3.07, 2.647, 19.678]]}, "structure_relaxed_in_r2scan": {"lattice_angstrom": [[-1.538, 7.991, 0.0], [-6.152, -5.327, 0.0], [2.341, 3.455, 34.934]], "species": ["Ga", "Ga", "Ga", "Ga", "Ni", "Ni", "Ni", "Ni", "Zr", "Zr", "Zr", "Zr", "Ni", "Ni", "Ni", "Ni", "Ni", "Si", "Si", "Si", "Si", "Si", "Si", "Si", "C", "C", "C", "C", "C", "C", "C", "Si", "Si", "Si", "Si", "Si", "Si", "Si", "C", "C", "C", "C", "C", "C", "C", "Si", "Si", "Si", "Si", "Si", "Si", "Si", "C", "C", "C", "C", "C", "C", "C", "Si", "Si", "Si", "Si", "Si", "Si", "Si", "C", "C", "C", "C", "C", "C", "C", "Si", "Si", "Si", "Si", "Si", "Si", "Si", "C", "C", "C", "C", "C", "C", "C", "Si", "Si", "Si", "Si", "Si", "Si", "Si", "C", "C", "C", "C", "C", "C", "C", "Si", "Si", "Si", "Si", "Si", "Si", "Si", "C", "C", "C", "C", "C", "C", "C", "Si", "Si", "Si", "Si", "Si", "Si", "Si", "C", "C", "C", "C", "C", "C", "C", "Si", "Si", "Si", "Si", "Si", "Si", "Si", "Ni", "Ni", "Ni", "Ni", "Si", "Ni", "Ni", "Ni", "Ga", "Ga", "Ga", "Ga", "Zr", "Zr", "Zr", "Zr", "Ni", "Ni", "Ni", "Ni", "Ga", "Ga", "Ga", "Ga", "Ni", "Ni", "Ni", "Ni", "Zr", "Zr", "Zr", "Zr", "Ni", "Ni", "Ni", "Ni"], "cartesian_positions_angstrom": [[-3.114, -0.346, -14.524], [-3.81, 3.628, -14.184], [-6.17, -2.969, -14.45], [-6.895, 0.948, -14.305], [-0.8, 0.03, -13.641], [-4.597, 1.494, -13.623], [-3.864, -2.64, -13.61], [-1.517, 4.096, -13.42], [-5.214, -0.733, -12.584], [-2.203, 1.69, -12.405], [-6.359, 3.21, -12.218], [-3.305, 5.776, -12.095], [-4.294, -2.56, -10.97], [-0.654, 3.205, -10.994], [-4.674, 1.545, -10.984], [-7.032, 0.389, -10.921], [-2.996, -0.234, -10.835], [-4.47, 4.044, -9.855], [-1.102, -0.699, -9.824], [-4.976, -0.679, -9.841], [-5.972, -3.712, -9.736], [-2.88, 1.893, -9.724], [-2.015, 4.313, -9.682], [-6.294, 1.966, -9.617], [-4.681, -0.851, -7.95], [-1.49, -0.884, -7.925], [-4.619, 4.372, -7.914], [-6.129, -3.551, -7.852], [-3.033, 1.772, -7.845], [-1.605, 4.431, -7.834], [-6.17, 1.797, -7.784], [-3.088, -1.784, -7.398], [-6.182, -1.767, -7.269], [-4.606, 0.894, -7.258], [-1.511, 0.874, -7.232], [-1.555, 6.201, -7.211], [-6.147, 3.57, -7.19], [-3.098, 3.537, -7.181], [-1.534, 0.881, -5.342], [-3.087, 3.544, -5.312], [-6.161, -1.775, -5.363], [-1.542, 6.209, -5.33], [-3.081, -1.777, -5.427], [-4.611, 0.887, -5.358], [-6.152, 3.558, -5.318], [-6.155, -3.548, -4.718], [-1.541, 4.435, -4.715], [-4.613, -0.894, -4.747], [-6.151, 1.773, -4.719], [-1.548, -0.896, -4.735], [-3.077, 1.767, -4.716], [-4.618, 4.452, -4.724], [-6.152, -3.552, -2.836], [-1.538, 4.44, -2.836], [-4.614, -0.888, -2.836], [-6.152, 1.776, -2.836], [-1.538, -0.888, -2.836], [-3.076, 1.776, -2.836], [-4.614, 4.44, -2.836], [-4.614, -2.664, -2.205], [-6.152, 0.0, -2.205], [-3.076, 0.0, -2.205], [-4.614, 2.664, -2.205], [0.0, 0.0, -2.205], [-1.538, 2.664, -2.205], [-3.076, 5.327, -2.205], [-4.614, -2.664, -0.312], [-6.152, 0.0, -0.312], [-3.076, 0.0, -0.312], [-4.614, 2.664, -0.312], [0.0, 0.0, -0.312], [-1.538, 2.664, -0.312], [-3.076, 5.327, -0.312], [-6.152, -3.552, 0.312], [-1.538, 4.44, 0.312], [-4.614, -0.888, 0.312], [-6.152, 1.776, 0.312], [-1.538, -0.888, 0.312], [-3.076, 1.776, 0.312], [-4.614, 4.44, 0.312], [-6.152, -3.552, 2.199], [-1.538, 4.44, 2.199], [-4.614, -0.888, 2.199], [-6.152, 1.776, 2.199], [-1.538, -0.888, 2.199], [-3.076, 1.776, 2.199], [-4.614, 4.44, 2.199], [-1.538, 0.888, 2.83], [-3.076, 3.552, 2.83], [-6.152, -1.776, 2.83], [-1.538, 6.215, 2.83], [-3.076, -1.776, 2.83], [-4.614, 0.888, 2.83], [-6.152, 3.552, 2.83], [-1.538, 0.888, 4.725], [-3.075, 3.549, 4.724], [-6.147, -1.778, 4.728], [-1.542, 6.212, 4.728], [-3.074, -1.774, 4.724], [-4.614, 0.893, 4.728], [-6.154, 3.553, 4.724], [-6.154, -3.556, 5.356], [-1.536, 4.431, 5.345], [-4.608, -0.882, 5.344], [-6.16, 1.778, 5.345], [-1.54, -0.883, 5.355], [-3.07, 1.776, 5.355], [-4.614, 4.44, 5.342], [-4.614, 4.44, 7.225], [-4.605, -0.875, 7.231], [-6.167, 1.776, 7.232], [-1.53, 4.424, 7.233], [-3.065, 1.778, 7.252], [-6.154, -3.561, 7.254], [-1.543, -0.881, 7.253], [-6.15, -0.001, 7.832], [-4.621, -2.652, 7.846], [-3.062, 5.327, 7.844], [-4.619, 2.652, 7.843], [-1.549, 7.983, 7.906], [-1.524, 2.655, 7.908], [-3.076, 0.014, 7.904], [-4.611, -2.636, 9.718], [-3.052, 5.311, 9.716], [-6.148, -0.003, 9.713], [-4.633, 2.65, 9.714], [-1.559, 7.986, 9.837], [-1.52, 2.643, 9.839], [-3.068, 0.024, 9.834], [-4.614, 4.438, 10.217], [-1.523, 4.448, 10.372], [-4.625, -0.882, 10.383], [-6.142, 1.758, 10.363], [-6.058, -3.561, 10.515], [-3.111, 1.855, 10.518], [-1.593, -0.96, 10.5], [-6.153, 0.002, 11.955], [-0.925, 3.038, 12.152], [-1.517, 7.297, 12.11], [-3.722, 0.348, 12.183], [-4.625, 4.451, 12.426], [-2.233, -1.413, 12.821], [-5.338, -3.869, 12.85], [-3.194, 2.66, 12.834], [-1.55, 0.908, 13.16], [-4.668, -1.631, 13.272], [-5.453, 2.112, 13.211], [-2.164, 4.875, 13.194], [-1.604, 7.139, 14.751], [-0.796, 3.054, 14.837], [-3.772, 0.522, 14.869], [-4.554, 4.416, 14.945], [-4.607, -1.726, 16.001], [-1.531, 0.893, 16.07], [-5.392, 2.205, 16.032], [-2.243, 4.886, 16.006], [-5.369, -3.964, 16.769], [-2.325, -1.318, 16.828], [-6.103, -0.019, 16.873], [-3.068, 2.644, 16.944], [-1.512, 7.1, 17.26], [-4.6, 4.422, 17.448], [-0.775, 3.107, 17.506], [-3.839, 0.461, 17.609], [-2.305, 5.016, 18.678], [-5.515, 2.282, 18.737], [-1.376, 0.776, 18.716], [-4.557, -1.847, 18.71], [-5.347, -4.011, 20.241], [-2.291, -1.328, 20.115], [-6.117, 0.006, 19.916], [-3.055, 2.649, 19.642]]}}], "notes_on_the_results": {"notes": ["the search could add or remove atoms at the chemical potentials given, as if from a reservoir, and the interface energy includes what that gained; had the two crystals been their only source, with pure elements left over, the same cells would give 2.24 J/m², or less if those elements reacted in turn"]}, "run_times": ["structure search with the learned potential PET-MAD (172 atoms): 1,150 s on 16 vCPUs (AMD EPYC).", "r²SCAN relaxation in our DFT code (172 atoms): 221 s on 16 vCPUs (Intel Xeon).", "r²SCAN single point in our DFT code (172 atoms): 1,383 s on 16 vCPUs (Intel Xeon)."]}